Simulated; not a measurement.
{"material": "amorphous Si₁₉In₁₄As₇Se₆₀", "nominal_atomic_percent": {"As": 7.0, "In": 14.0, "Se": 60.0, "Si": 19.0}, "how_its_cells_were_made": "A learned potential (a NEP) cooled 6 melts of about 100 atoms (starting temperature 1200 K) at 0.7 K/ps, under 0.3 GPa, and another, PET-MAD, annealed them. VASP, in r²SCAN+rVV10 without spin, then relaxed each glass's atoms and volume at 0 K. The melts were cooled under a load, which was chosen to bring six trial glasses near their measured densities. So fast a quench leaves more disorder than a real glass has, and the composition may really crystallise or unmix.", "cell": "Number 1 of 6. One cell's values scatter about the glass's.", "atoms_in_the_cell": {"As": 7, "In": 13, "Se": 59, "Si": 19}, "structure": {"method": "A learned potential's quench, last relaxed in r²SCAN+rVV10 by our DFT code.", "cubic_cell_side_angstrom": 14.441, "positions_angstrom": {"As": [[5.57, 5.29, 14.14], [0.69, 0.21, 9.06], [12.16, 0.92, 4.26], [3.74, 3.68, 0.09], [4.16, 13.44, 10.27], [5.79, 0.37, 6.88], [6.55, 2.01, 3.91]], "In": [[1.85, 4.6, 12.83], [4.66, 1.15, 0.24], [13.62, 6.23, 6.39], [4.35, 10.25, 7.61], [6.75, 1.51, 11.27], [5.04, 10.46, 14.09], [5.1, 6.12, 7.51], [11.17, 2.8, 5.88], [11.44, 9.85, 1.21], [0.66, 9.38, 9.9], [5.89, 13.05, 2.85], [11.69, 5.85, 3.18], [11.9, 5.5, 9.86]], "Se": [[5.23, 6.78, 3.34], [9.42, 5.0, 8.53], [2.87, 14.0, 13.79], [6.51, 8.57, 0.57], [13.57, 2.67, 3.19], [4.03, 11.35, 1.99], [2.72, 7.63, 0.79], [7.14, 7.35, 6.48], [6.42, 12.02, 12.58], [4.52, 0.78, 2.88], [11.13, 5.42, 5.68], [13.95, 4.72, 0.06], [2.06, 11.4, 7.89], [11.29, 8.49, 3.59], [10.48, 13.32, 6.57], [4.47, 6.16, 12.18], [8.57, 2.24, 6.18], [11.84, 7.82, 11.05], [7.15, 13.26, 5.35], [11.45, 14.02, 10.24], [6.82, 3.67, 2.17], [5.77, 4.09, 8.93], [12.13, 12.21, 1.99], [7.49, 7.27, 10.29], [0.93, 11.13, 0.23], [4.21, 1.35, 10.81], [0.38, 8.52, 6.9], [9.58, 9.52, 13.96], [8.03, 12.38, 1.67], [11.37, 3.84, 11.78], [2.95, 3.94, 2.31], [0.63, 2.76, 11.52], [0.52, 12.96, 10.85], [3.61, 7.96, 8.83], [14.04, 4.97, 8.54], [7.2, 0.97, 13.98], [13.49, 8.29, 0.75], [6.58, 11.21, 8.33], [7.94, 14.24, 9.78], [3.49, 0.08, 6.45], [12.54, 1.49, 14.15], [0.31, 10.14, 3.87], [1.09, 13.51, 2.84], [7.87, 3.78, 11.85], [10.0, 0.46, 3.19], [9.86, 13.29, 13.22], [1.0, 6.93, 12.02], [11.83, 2.28, 8.3], [9.31, 10.65, 10.53], [3.78, 9.11, 5.36], [2.83, 5.58, 6.24], [10.65, 4.27, 1.48], [3.33, 9.84, 12.22], [12.55, 11.14, 12.47], [13.86, 13.7, 7.26], [14.31, 6.32, 3.68], [12.6, 10.79, 8.73], [10.16, 8.65, 7.66], [5.17, 3.5, 5.22]], "Si": [[13.56, 8.41, 2.99], [2.7, 13.5, 8.38], [9.1, 0.24, 5.31], [10.26, 11.13, 12.55], [7.54, 4.97, 10.0], [11.85, 0.08, 8.04], [7.73, 13.13, 13.99], [6.07, 13.36, 8.85], [2.32, 12.69, 1.09], [8.53, 7.15, 8.24], [4.98, 4.55, 3.22], [14.3, 11.67, 2.2], [12.84, 12.26, 10.5], [11.0, 9.36, 9.67], [2.88, 7.76, 12.95], [4.91, 7.11, 1.1], [13.26, 3.23, 12.78], [12.63, 3.18, 1.21], [2.55, 7.77, 6.72]]}}, "density": {"method": "The volume that VASP's r²SCAN+rVV10 gave after the learned potential's quench.", "known_error": "It was about 4% under the measured density in 32 chalcogenide glasses and films.", "g_per_cm3": 3.98}, "thermal_conductivity": {"method": "Calculated by the harmonic theory of Allen and Feldman, in r²SCAN+rVV10 without spin, by our plane-wave PAW DFT code. That relaxed the cell's atoms again at its volume, to 0.003 eV/Å, and found its force constants by perturbation theory, at 300 eV and Γ. They were interpolated to 4×4×4 wavevectors, with the long-ranged forces of the Born charges. A mode's diffusivity sums its couplings to the others by the heat flux, and we gave that sum's delta function a Gaussian's standard deviation of 0.47 meV, which is four spacings of the lower half of the modes. The modes have Bose–Einstein statistics, and the structure is frozen at every temperature. Anharmonicity, the long free paths of sound waves, any electrons' heat and a film's interfaces are left out.", "known_error": "It usually reads low, and it failed its check on changes. For about 35 chalcogenide glasses and films at room temperature, it gave a median of about 0.75 of the measured value, and 0.6 to 1.15 for eight in ten. Most bulk selenides read about 0.7, as did Ge₂Sb₂Te₅, the best-measured film, while one laboratory's films and two Te-rich glasses mostly read high. It followed the changes among bulk Ge–Ga–Se glasses, but among like tellurides it did worse than assuming none. Other temperatures are unchecked, and many such glasses soften or crystallise below 600 K.", "at_300_k_w_per_m_k": 0.134, "along_x_y_and_z_at_300_k_w_per_m_k": [0.136, 0.148, 0.119], "by_temperature_w_per_m_k": {"100 K": 0.117, "150 K": 0.126, "200 K": 0.13, "250 K": 0.133, "300 K": 0.134, "400 K": 0.136, "500 K": 0.137, "600 K": 0.137}}, "dielectric_response": {"method": "Perturbation theory in r²SCAN+rVV10 by our DFT code, on one shifted k-point, with the ions' part from the harmonic modes at Γ. One soft mode can dominate that part in a cell.", "known_error": "These weren't checked against measurements, and defect levels in a quenched cell's gap can inflate them. In 99 chalcogenide cells the electronic constant was a median 6% above that of a method in VASP, and the static one 9%.", "electronic_dielectric_constant": 5.73, "static_dielectric_constant": 10.3, "mean_born_charges_e": {"As": 0.67, "In": 2.58, "Se": -1.38, "Si": 2.27}}, "run_times": ["r²SCAN+rVV10 relaxation, perturbation theory with a field and Allen–Feldman sums in our DFT code (98 atoms): 1,103 s on 16 vCPUs (AMD EPYC)."]}